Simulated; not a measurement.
{"formula": "Y8NiPd2", "space_group": "C2/m", "property": "Bader charges", "method": {"name": "r²SCAN, with Bader's analysis of the density", "program": "our DFT code", "known_error": "In our tests on over 100 crystals, our DFT code's and VASP's mean charges of an element differed by 0.01 e in the median, and by about 0.3 e at most, in perchlorates, where our DFT code's match a calculation with all the electrons."}, "notes": ["Sites are numbered by element in the order of the structure's list, and are given only where an element's atoms differ by 0.05 e or more.", "A Bader charge is not an oxidation state: in a salt it's usually smaller, and in an alloy it also counts how the atoms share the space.", "Our own script averages the atoms' charges, and gives any maximum of the density on a bond between two like atoms of a non-metal or metalloid to those atoms.", "Electrons between the atoms, as in an electride, count as an atom's unless the density has a maximum there.", "The remaining notes are on the crystal's structure and ground state.", "r²SCAN can give a metal moments that are too large, or that the real one lacks, and can choose the wrong order."], "caution": "The crystal's structure or ground state is in some doubt; see the notes after the results.", "structure": {"cell": {"a": 17.322, "b": 5.121, "c": 6.722, "beta": 105.38}, "sites": [["Y", "4i", 0.0893, 0, 0.4434], ["Y", "4i", 0.1642, 0, 0.9749], ["Y", "4i", 0.2974, 0, 0.6796], ["Y", "4i", 0.4666, 0, 0.2105], ["Ni", "2a", 0, 0, 0], ["Pd", "4i", 0.3107, 0, 0.2748]], "relaxed_in": "r²SCAN", "starting_structure": "a calculated one from the Alexandria database"}, "values": {"mean_charges_e": {"Y": 1.08, "Ni": -2.92, "Pd": -2.87}, "charges_of_unlike_sites_e": {"Y1": 0.76, "Y2": 1.29, "Y3": 1.16, "Y4": 1.11}, "mean_basin_volumes_Å3": {"Y": 21.5, "Ni": 38.6, "Pd": 38.4}}, "ground_state": {"method": "r²SCAN", "program": "our DFT code", "energy_above_hull_meV_per_atom": 68, "magnetic_order": "antiferromagnetic", "kind_of_order_is_decided_in_this_method": false}, "notes_on_the_results": {"notes": ["The remaining notes are on the crystal's structure and ground state.", "The magnetic order is undecided, since the lowest states are too close to rank with confidence."]}, "run_times": {"this_property": ["Our DFT code, r²SCAN single point with Bader charges, 2 runs (22 atoms, 192 k-points, spin-polarised): 3.8 to 11 min each on 16 vCPUs (AMD EPYC)."]}}